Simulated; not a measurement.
{"formula": "C16H14MnN8", "space_group": "P2_1/c", "property": "magnetic ground state among collinear orders", "method": {"name": "r²SCAN+rVV10", "program": "dft", "known_error": "On insulators without a U in our tests, it told rightly whether a magnet has a net moment or is an antiferromagnet in 124 of 135, missed measured ordered moments by 0.4 μB on average, and gave an order to 9 of 22 that really have none. Its competing phases and elements may have used any of our builds. Put on one zero, their energies agreed within 0.13 meV per atom in nine of ten, but about one magnetic run in fifty ended in another state."}, "notes": ["The moments are spins alone, and a site's is that within a sphere whose radius is about 0.4 of its atom's shortest bond.", "Without a U, the gap in r²SCAN+rVV10 of a compound with moments on an open d shell can be several times too narrow."], "caution": "Some of these results are doubtful; see the notes after them.", "values": {"magnetic_order": "antiferromagnetic", "kind_of_order_is_decided_in_this_method": true, "net_moment_μB_per_formula_unit": 0.0, "site_moments_μB": {"Mn": [4.18, -4.18]}, "list_of_orders": [{"order": "the ground state's order (spins opposed in all of the Mn–Mn pairs at 7.32 Å, half at 7.90 Å and none at 8.34 Å)", "energy_meV_per_magnetic_atom": -2.0}, {"order": "spins opposed in all of the Mn–Mn pairs at 7.32 Å, half at 7.90 Å and all at 8.34 Å", "energy_meV_per_magnetic_atom": -1.9}, {"order": "spins opposed in none of the Mn–Mn pairs at 7.32 Å, half at 7.90 Å and none at 8.34 Å", "energy_meV_per_magnetic_atom": 0.0}, {"order": "parallel spins", "energy_meV_per_magnetic_atom": 0}]}, "structure": {"cell": {"a": 8.342, "b": 13.992, "c": 7.32, "beta": 103.71}, "sites": [["Mn", "2a", 0, 0, 0], ["C", "4e", 0.0877, 0.2185, -0.019], ["C", "4e", 0.1674, 0.5755, 0.9361], ["C", "4e", 0.2075, 0.595, 0.2521], ["C", "4e", 0.1743, 0.1968, 0.521], ["C", "4e", 0.3128, 0.1307, 0.1303], ["C", "4e", 0.3382, 0.1986, 0.6235], ["C", "4e", 0.4074, 0.2123, 0.1775], ["C", "4e", 0.435, 0.1086, 0.6739], ["N", "4e", 0.1166, 0.5406, 0.7887], ["N", "4e", 0.1949, 0.5785, 0.405], ["N", "4e", 0.1547, 0.1329, 0.0352], ["N", "4e", 0.2313, 0.6197, 0.0907], ["H", "4e", -0.0406, 0.218, 0.9043], ["H", "4e", 0.1153, 0.1296, 0.4715], ["H", "4e", 0.3637, 0.0602, 0.1705], ["H", "4e", 0.3789, 0.0642, 0.7651], ["H", "4e", 0.5654, 0.5668, 0.9525], ["H", "4e", 0.4377, 0.623, 0.7522], ["H", "4e", 0.4665, 0.7065, 0.2411]], "relaxed_in": "r²SCAN+rVV10", "starting_structure": "a measured one from the Crystallography Open Database"}, "ground_state": {"method": "r²SCAN+rVV10", "program": "dft", "energy_above_hull_meV_per_atom": 220}, "notes_on_the_results": {"notes": ["By their coarse meshes of k-points, the list's energies can be several meV off.", "The crystal's relaxation moved far from the starting structure.", "Its volume ends 8% smaller and its cell's a ends 12% shorter than in the measured structure from which it began. The calculation leaves out thermal and zero-point expansion.", "Spins are opposed in all of the Mn–Mn pairs at 7.32 Å and in half at 7.90 Å. The spins form (001) layers 3.6 Å apart, two up and two down. With its spins parallel, the net moment is 5.00 μB per formula unit, which counts the spin outside the spheres too. The spins lie 7.3 Å or more apart and hardly couple, so they would be paramagnetic at all but the lowest temperatures.", "This is the lowest state found from eight collinear starts. The list's distances and energies, per Mn, are from rougher runs with fewer k-points, on the structure relaxed from parallel spins. With the full k-points, and relaxed only where that promised a gain, this state lies 1.9 meV per Mn below parallel spins. Relaxing this order promised next to no gain, so its structure is the one to which the parallel start relaxed. The list leaves out further states, from 0.0 up."]}}